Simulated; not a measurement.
{"property": "adsorption energy", "adsorbate": "NH2", "adsorbate_name": "amino radical", "adsorbate_formula": "H2N", "surface": "bare NiSi(010), in the setting Pnma, whose b is the shortest axis", "series": ["Adsorption of NHx on bare NiSi(010), in the setting Pnma, whose b is the shortest axis, changing the number of H", "Adsorption of the radicals CH3, NH2, OH and F on bare NiSi(010), in the setting Pnma, whose b is the shortest axis, changing the element", "Adsorption of NH2 on bare silicides and aluminides, changing the compound"], "definition": "The energy of the slab with one adsorbate, less those of the relaxed clean slab and the free adsorbate, so that a negative one means binding. It has no zero-point, thermal or spin–orbit term.", "method": "Plane-wave PAW DFT, with a dipole correction and Gaussian smearing of 0.2 eV, extrapolated to none. r²SCAN+rVV10 relaxed the slabs at a cutoff of 570 eV with a shifted 2×2 mesh, and their energies are single points with a shifted 3×3 mesh. rev-vdW-DF2, vdW-DF2 and RPBE each relaxed the lowest structure and its references again, with no search of its own (so a looser form may be lower in it) and with the slab scaled to its own lattice, at 510 eV (570 for vdW-DF2). The free adsorbate is in a box, at Γ with 0.01 eV of smearing. The DFT code's cutoffs are the middle of a smooth edge, and its single points have its search for lower electronic states. The slab's runs have no spin, and that with the adsorbate was tested for a magnetic state.", "slab": "The slab was cut from the bulk crystal, with 5 atomic layers. The lowest 2 are held at the bulk's places. Its cell has 40 Ni and 40 Si, and one adsorbate on one side, which is 0.89 per nm².", "search": "The learned potential PET-MAD with D3 and another learned potential proposed poses from 208 starts and 24 further moves. DFT took a few steps in 10 trials, and went on to relax 4. The search was for the whole molecule, and didn't look for its reactions, whose products may lie much lower. Starts were put in contact, so a barrier may lie between the gas and a structure here.", "known_errors": "This sort of face wasn't checked against measurements. On others r²SCAN+rVV10 mostly bound small adsorbates too strongly, with mean errors of 23% for atoms, radicals and CO on bare metals, 31% for other molecules there and 41% on bare conducting compounds. Against the RPA on its own structures, on Cu, Ru, Mo and TiN, r²SCAN+rVV10 bound molecules more strongly by 0.42 eV on average (44%, in 38 cases), and atoms and radicals by 0.45 eV (12%, in 17). rev-vdW-DF2 did so by 21% and 13%. In 70 random cases, two searches that were at least as thorough as this one differed by over 0.05 eV in five (by up to 1.2 eV, or about 50%), and in a sixth only one of them found a minimum with the molecule whole. So a lower structure is missed in a few per cent or more. In 25 cases, 1.3 to 2 times the area moved the energy by 0.02 eV on average (1%), and 0.19 at most. On ten metallic faces two more held layers moved CO's and O's energies by 0.06 eV on average (2%), and by 0.13 at most.", "notes": ["This five-layer slab takes a (1×2) distortion of up to 0.5 Å, which is calculated and not a measured one, and an adsorbate can change it.", "The energies here count from a higher, metastable form."], "doubts": ["Some of these results are doubtful; see the notes after them."], "adsorption_energy_eV": {"r²SCAN+rVV10": -3.59, "rev-vdW-DF2": -3.56, "vdW-DF2": -3.07, "RPBE": -3.12}, "agreement": "The 4 functionals agree on the sign. They span 0.52 eV, or 14% of r²SCAN+rVV10's value.", "in_r²SCAN+rVV10": {"geometry": {"about": "A bond here is a distance within 0.4 Å of the sum of two covalent radii, or 0.3 Å with H.", "binding": "Its N is bonded to 1 Si of the surface.", "bonds_to_the_surface": {"adsorbate N (which had bonds to 2 H) to surface Si": {"ang": [1.71], "bond_index_ICOBI": [0.92]}}, "height_of_its_lowest_N_over_the_outermost_Ni_and_Si_ang": 1.78, "its_most_changed_bonds_free_and_adsorbed_ang": {"N–H": [[1.026, 1.007], [1.026, 1.008]]}, "angles_free_and_adsorbed_deg": {"at its bonded N": [[102.8], [113.4]]}, "largest_move_in_the_slab_but_for_H_ang": {"Si": 0.16}, "shortest_distance_to_its_periodic_images_ang": 9.56}, "parts_of_the_energy_eV": {"straining_the_slab": 0.08, "straining_the_adsorbate": 0.08, "joining_the_two_in_those_shapes": -3.75}, "rVV10's_term_within_the_whole_eV": -0.12, "bader_charges_e": {"net_on_the_adsorbate's_atoms": -0.77, "at_its_closest_bonds_before_and_after": {"adsorbate N (which had bonds to 2 H)": [-0.67, -1.58], "surface Si": [0.27, 1.1]}}, "dipole_of_the_free_adsorbate_debye": 1.77, "work_function_clean_and_covered_eV": [4.81, 4.48], "moments_muB": {"free_adsorbate": 1.0, "clean_slab": 0.0, "slab_with_the_adsorbate": 0.0, "of_which_on_the_adsorbate_by_hirshfeld": 0.0}, "vibrations": {"about": "Harmonic and unscaled. The slab is fixed but for atoms bonded to the adsorbate (unless 6.5 or more times as heavy as their partner), so some modes are partly the slab's. The zero-point change is with all of it fixed. The adsorbed list has only modes with over 12% of their kinetic energy on the adsorbate. Modes against the surface are rough, and those under 100 cm⁻¹ aren't listed.", "free_per_cm": [3455, 3361, 1531], "adsorbed_per_cm": [3659, 3547, 1546, 846, 759, 261, 237, 211, 203, 140, 112], "change_of_zero_point_energy_on_adsorption_eV": 0.16}, "other_relaxed_structures": [{"binding": "Its N is bonded to 1 Si of the surface. Within the slab 4 Ni–Si bonds formed.", "closest_bonds": ["adsorbate N (which had bonds to 2 H) to surface Si, 1.71 Å"], "energy_from_the_same_zero_eV": -3.54}, {"binding": "Its N is bonded to 2 Si of the surface. Within the slab 4 Ni–Si bonds opened.", "closest_bonds": ["adsorbate N (which had bonds to 2 H) to surface Si, 1.93 Å", "adsorbate N (which had bonds to 2 H) to surface Si, 1.98 Å"], "energy_from_the_same_zero_eV": -3.5}], "structure": {"about": "In Å, from the slab's nearest atom, with z along the outward normal.", "cell_ang": [[10.179, 0.0, 0.0], [0.0, 11.095, 0.0], [0.0, 0.0, 24.0]], "adsorbate": ["N 0.29 -0.57 1.59", "H 0.19 -1.54 1.86", "H 0.63 0.02 2.32"], "nearest_atoms_of_the_slab": ["Si 0.00 0.00 0.00", "Si 2.55 -2.70 -0.19", "Ni 0.84 -4.12 -0.19", "Ni -1.69 1.50 -0.20", "Ni 0.96 -1.62 -1.60", "Ni 0.87 2.23 -0.30", "Si -2.53 -2.67 -0.14", "Ni -1.55 -1.02 -1.51", "Si 1.85 0.58 -1.59", "Si -0.65 -3.24 -1.63"]}}, "as_the_other_functionals_relaxed_it": {"rev-vdW-DF2": {"lattice_longer_by_percent": 0.9, "binding": "Its N is bonded to 1 Si of the surface. Within the slab 2 Ni–Si bonds formed.", "bond_from_its_N_to_Si_ang": 1.72, "clean_slab's_largest_move_from_r²SCAN+rVV10's_scaled_one_ang": 0.5}, "vdW-DF2": {"lattice_longer_by_percent": 4.0, "bond_from_its_N_to_Si_ang": 1.74, "clean_slab's_largest_move_from_r²SCAN+rVV10's_scaled_one_ang": 0.5}, "RPBE": {"lattice_longer_by_percent": 1.8, "bond_from_its_N_to_Si_ang": 1.74}}, "orbital_levels_from_the_vacuum_eV": {"about": "An empty level within 1.2 eV of the vacuum is left out.", "r²SCAN+rVV10": {"free_adsorbate": {"highest_filled": -7.51, "lowest_empty": -3.56}}}, "notes_on_the_results": {"doubts": ["In rev-vdW-DF2 an atom of the slab far from the adsorbate moved by 0.4 Å, so that value may depend on the size of the cell, and compare two forms of the slab."]}, "runs_below": "They are those on the slab with its adsorbate, and any that ran out of memory. The references' had like inputs, and are left out with their warnings. The first steps were stopped after six on purpose, which the DFT code can call a failure.", "run_times": ["relaxations with a learned potential, and not DFT (83 atoms): 21 s on one shared H100.", "search for poses with the learned potential PET-MAD-S 1.6.0 and D3 (83 atoms): 406 s on 16 vCPUs (Intel Xeon).", "r²SCAN+rVV10 first steps from several poses in the DFT code, 3 runs (83 atoms): 201 to 875 s each on 8 vCPUs (AMD EPYC, Intel Xeon).", "r²SCAN+rVV10 relaxation, 2 runs (83 atoms): 177 to 247 s each on 8 vCPUs (AMD EPYC, Intel Xeon).", "r²SCAN+rVV10 forces at displaced structures, for vibrations, in the DFT code (83 atoms): 1,003 s on 8 vCPUs (AMD EPYC).", "r²SCAN+rVV10 single point (83 atoms): 471 s on 16 vCPUs (AMD EPYC).", "r²SCAN+rVV10 single point, 2 runs (83 atoms): 274 to 288 s each on 8 vCPUs (AMD EPYC).", "rev-vdW-DF2 relaxation (83 atoms): 129 s on 8 vCPUs (AMD EPYC).", "rev-vdW-DF2 single point (83 atoms): 176 s on 8 vCPUs (Intel Xeon).", "vdW-DF2 relaxation (83 atoms): 221 s on 8 vCPUs (AMD EPYC).", "vdW-DF2 single point (83 atoms): 84 s on 8 vCPUs (AMD EPYC).", "RPBE relaxation (83 atoms): 71 s on 8 vCPUs (AMD EPYC).", "RPBE single point (83 atoms): 64 s on 8 vCPUs (AMD EPYC)."]}